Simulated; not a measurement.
{"formula": "LiCeZnAs2", "space_group": "P3m1", "property": "relaxed structure and formation energy", "method": {"name": "r²SCAN", "program": "dft", "known_error": "On compounds other than oxides and halides in our tests, it missed measured formation enthalpies by 0.06 eV per atom and volumes by 1.6% on average. Its competing phases and elements may have used any of our builds. Put on one zero, their energies agreed within 0.13 meV per atom in nine of ten, but about one magnetic run in fifty ended in another state."}, "notes": ["A learned potential took the relaxation's first steps, and DFT finished it. No distortion of lower symmetry was looked for, except any that an order of spins or orbitals brings, so the crystal may be unstable against one.", "The hull is built from a list of measured and predicted phases of these elements, in the same method. Most of those were relaxed by a learned potential and then loosely by DFT, which in a few left the potential's cell as it was.", "A label such as As1 counts that element's sites, in the structure's order.", "Our list of phases has no other structure of this formula, so none was compared.", "r²SCAN leaves the 4f electron of trivalent Ce at the Fermi level, which can make an insulator a metal. A partly filled 4f shell has several states in r²SCAN, and a calculation can end in one that is up to 0.1 eV per atom above the lowest.", "Its gap is called direct or indirect in the zone of the magnetic cell, which is 4 times as large as the crystal's primitive cell and folds its bands.", "In our tests on intermetallic compounds and pnictides of trivalent Ce, HSE06 narrowed the gap in over a third, and widened it in most others. So the gap in r²SCAN can be too wide as well as too narrow.", "r²SCAN can choose the wrong magnetic order, or give one to a crystal that really has none.", "The moment on Ce is the spin alone, without the orbital moment, which opposes the spin and is usually larger."], "values": {"formation_energy_eV_per_atom": -1.06, "energy_above_hull_meV_per_atom": 16, "cohesive_energy_eV_per_atom": 3.61, "band_gap_eV": 0.49, "gap_is_direct": false, "least_direct_gap_eV": 0.5, "density_g_per_cm3": 5.55, "volume_Å3_per_atom": 21.69, "magnetic_order": "antiferromagnetic", "kind_of_order_is_decided_in_this_method": true, "net_moment_μB_per_formula_unit": 0.0, "dimensions_of_bonding": 3, "is_polar": true, "nearest_neighbours_Å": {"Zn–As": 2.5, "Li–As": 2.57, "Ce–As": 3.0}, "neighbours": {"Li": "4 As (1 at 2.57 and 3 at 2.59 Å), 3 Zn at 2.98 Å and 3 Ce at 3.52 Å [LiAs₄ tetrahedron]", "Ce": "6 As (3 at 3.00 and 3 at 3.06 Å) and 3 Li at 3.52 Å [CeAs₆ octahedron]", "Zn": "4 As (1 at 2.50 and 3 at 2.61 Å) and 3 Li at 2.98 Å [ZnAs₄ tetrahedron]", "As1": "1 Li at 2.57 Å, 3 Zn at 2.61 Å and 3 Ce at 3.06 Å", "As2": "1 Zn at 2.50 Å, 3 Li at 2.59 Å and 3 Ce at 3.00 Å"}, "shortest_distances_of_other_pairs_Å": {"Ce–Zn": 3.65}, "lowest_mixture_of_other_formulas": [{"formula": "LiZnAs", "space_group": "F-43m", "share_of_atoms": 0.6, "formation_energy_eV_per_atom": -0.626, "structure_is_from": "the Materials Project"}, {"formula": "CeAs", "space_group": "Fm-3m", "share_of_atoms": 0.4, "formation_energy_eV_per_atom": -1.752, "structure_is_from": "the Materials Project"}], "energy_above_that_mixture_meV_per_atom": 16}, "structure": {"cell": {"a": 4.252, "c": 6.926}, "sites": [["Li", "1a", 0, 0, 0], ["Ce", "1b", "1/3", "2/3", 0.365], ["Zn", "1c", "2/3", "1/3", 0.7558], ["As", "1a", 0, 0, 0.6284], ["As", "1c", "2/3", "1/3", 0.117]], "relaxed_in": "r²SCAN", "before_relaxation": {"source": "a calculated one, made by putting other elements into a structure from the Materials Project or the Crystallography Open Database and relaxing it with the learned potential PET-OMat", "space_group": "P3m1", "cell": {"a": 4.256, "c": 6.916}, "sites": [["Li", "1a", 0, 0, 0], ["Ce", "1b", "1/3", "2/3", 0.3655], ["Zn", "1c", "2/3", "1/3", 0.7518], ["As", "1a", 0, 0, 0.6246], ["As", "1c", "2/3", "1/3", 0.1199]]}}, "notes_on_the_results": {"notes": ["Through its 4 As, Li shares edges with 3 Ce and 3 Zn, and corners with 6 Li (Li–As–Li 111°) and 6 Ce. Through its 6 As, Ce shares edges with 3 Li, 6 Ce and 3 Zn, and corners with 6 Li and 6 Zn. Through its 4 As, Zn shares edges with 3 Li and 3 Ce, and corners with 6 Ce and 6 Zn (Zn–As–Zn 109°).", "The formation energy is relative to bcc Li, fcc Ce, hcp Zn and black As (not its usual form)."]}, "run_times": {"relaxation_and_ground_state": ["r²SCAN single point, 8 runs (spin-polarised): from 32 s (10 atoms, 72 k-points, light settings) to 77 s (5 atoms, 450 k-points) on 4 vCPUs (Intel Xeon), summing to 7.0 min.", "r²SCAN single point, 4 runs (spin-polarised): from 33 s (20 atoms, 48 k-points, light settings) to 3.6 min (20 atoms, 144 k-points) on 16 vCPUs (Intel Xeon), summing to 5.8 min.", "r²SCAN relaxation (5 atoms, 240 k-points, spin-polarised, 7 steps): 3.1 min on 4 vCPUs (Intel Xeon).", "r²SCAN single point (5 atoms, 144 k-points, light settings): 7 s on 4 vCPUs (Intel Xeon).", "r²SCAN single point with band energies, 2 runs (20 atoms, 144 k-points, spin-polarised): 3.5 min (bands at 79 k-points) and 4.4 min (bands at 27 k-points) on 16 vCPUs (Intel Xeon).", "Together these used 4.4 vCPU-hours."]}}